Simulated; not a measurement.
{"formula": "CaRh3Si7", "space_group": "R-3c", "property": "electric field gradients and quadrupole couplings", "method": {"name": "r²SCAN", "program": "dft", "known_error": "In our tests on 74 crystals, 83 quadrupole couplings of various elements lay typically 10% from the measured ones, and within 25% four times in five, though small ones can be far off."}, "notes": ["The gradients are for atoms at rest. Vzz is the tensor's principal value of largest size. A coupling is the size of eQVzz/h, for the isotope's tabulated quadrupole moment Q (Stone, IAEA, INDC(NDS)-0833, 2021). A site's number counts its element's sites in the structure's order."], "caution": "Some of these results are doubtful; see the notes after them.", "values": {"sites": {"Ca": {"Vzz_1e21_V_per_m2": 1.56, "asymmetry": 0.0, "Vzz_axis": "along c", "isotope": "43Ca", "quadrupole_coupling_size_MHz": 1.54, "highest_NQR_line_MHz": 0.329}, "Rh": {"Vzz_1e21_V_per_m2": -4.24, "asymmetry": 0.25}, "Si1": {"Vzz_1e21_V_per_m2": 4.0, "asymmetry": 0.0}, "Si2": {"Vzz_1e21_V_per_m2": 4.33, "asymmetry": 0.54}}}, "structure": {"cell": {"a": 7.593, "c": 19.893}, "sites": [["Ca", "6b", 0, 0, 0], ["Rh", "18e", 0.3205, 0, 0.25], ["Si", "6a", 0, 0, 0.25], ["Si", "36f", 0.0122, 0.2012, 0.1372]], "relaxed_in": "r²SCAN", "starting_structure": "a calculated one from the Alexandria database"}, "ground_state": {"method": "r²SCAN", "program": "dft", "energy_above_hull_meV_per_atom": 15, "magnetic_order": "none"}, "notes_on_the_results": {"notes": ["At Rh, Si1 and Si2, a coarser mesh of k-points may change the gradient by up to a quarter, or by 0.04 × 10²¹ V/m² where it is small."]}, "run_times": {"this_property": ["r²SCAN single point with electric field gradients, 2 runs (22 atoms): 9 s (320 k-points) and 17 s (9×9×9 k-mesh) on 16 vCPUs (AMD EPYC)."]}}